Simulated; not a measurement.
{"formula": "Sr2Eu2Bi2O", "space_group": "I4/mmm", "property": "orbital make-up of the electronic states", "method": {"name": "r²SCAN+rVV10, with Löwdin's projections of the states", "program": "our DFT code", "known_error": "In our tests on 61 crystals, our DFT code and VASP agreed within 0.05 eV on a centre and 1 point on a share nine times in ten, but another choice of orbitals often changes a share by 10 to 60% of itself, and typically moves a centre by 0.1 eV, or by 0.3 for an early metal's d and 0.7 for a metal's p."}, "notes": ["Our DFT code projects the states on free atoms' orbitals, made orthogonal by Löwdin's method, and our own script averages over energy, so counts and shares are approximate.", "A shell's centre is the mean energy of the middle 80% of its filled states, over all its element's atoms, and its marks are the means around their 10% and 90% points. Its count includes its share of the bonds, so a formally empty shell has one too.", "What a shell has below the lowest energy that is counted, as in the 2s bands of N, O and F, is left out, so its count can be short.", "Energies are from the Fermi level, and states are counted down to −12 eV, or −17 for Bi 6s. A shell may have gaps between its marks, so its centre is a mean and needn't be a level. Weight in a distant band can pull a mark far out, and the centre too.", "Densities of states are of both spins, and are converged to about 5%, except beside narrow peaks and in dips. Those at the Fermi level are averaged over about 0.1 eV, so beside a steep edge they take in its tail.", "The rest of the states lies in shells that aren't named, such as most elements' outer s, or in no orbital, as between the atoms. Most metals' empty p shells aren't projected on, so their neighbours' counts and shares take in part of that weight.", "The empty d shell of Sr is projected on for the shares, and not for the counts.", "The d shells of Sr and Eu are wide enough to take in part of the neighbours' states, so their weight in the filled states and at the Fermi level can be too high.", "These states are calculated without spin–orbit coupling, which would split Bi 6p and Eu 4f.", "The remaining notes are on the crystal's structure and ground state.", "r²SCAN can make the volume of a compound of divalent Eu 5% too small."], "caution": "The crystal's structure or ground state is in some doubt; see the notes after the results.", "structure": {"cell": {"a": 4.928, "c": 17.328}, "sites": [["Sr", "4e", 0, 0, 0.1664], ["Eu", "4c", 0, 0.5, 0], ["Bi", "4e", 0, 0, 0.3632], ["O", "2a", 0, 0, 0]], "relaxed_in": "r²SCAN+rVV10", "starting_structure": "a calculated one, made by putting other elements into a structure from the Materials Project or the Crystallography Open Database and relaxing it with the learned potential PET-OMat"}, "values": {"filled_shells": {"Eu 5d": {"electrons_per_atom": 1.4, "centre_eV": -3.55, "lower_mark_eV": -9.0, "upper_mark_eV": -1.3}, "Eu 4f": {"electrons_per_atom": 6.9, "centre_eV": -0.41, "lower_mark_eV": -0.5, "upper_mark_eV": -0.3}, "Bi 6s": {"electrons_per_atom": 1.7, "centre_eV": -10.95, "lower_mark_eV": -11.1, "upper_mark_eV": -10.6}, "Bi 6p": {"electrons_per_atom": 4.4, "centre_eV": -2.42, "lower_mark_eV": -3.3, "upper_mark_eV": -1.7}, "O 2p": {"electrons_per_atom": 4.9, "centre_eV": -4.7, "lower_mark_eV": -5.3, "upper_mark_eV": -3.8}}, "states_at_the_fermi_level_per_eV_per_atom": 0.066, "mean_states_per_eV_per_atom_in_ranges_from_the_fermi_level": {"−1.5 to 0 eV": 1.36, "−0.3 to 0 eV": 1.14, "0 to 0.3 eV": 0.069, "0 to 1.5 eV": 0.53}, "shares_at_the_fermi_level_percent": {"Eu 4f": 60, "Eu 5d": 19, "Sr 4d": 10, "Bi 6p": 3, "O 2p": 3, "the rest": 5}, "states_at_the_fermi_level_per_eV_per_atom_of_its_element": {"Sr 4d": 0.024, "Eu 5d": 0.043, "Eu 4f": 0.14, "Bi 6s": 0.001, "Bi 6p": 0.007, "O 2p": 0.013}}, "ground_state": {"method": "r²SCAN+rVV10", "program": "our DFT code", "energy_above_hull_meV_per_atom": 0, "magnetic_order": "ferromagnetic", "kind_of_order_is_decided_in_this_method": false}, "notes_on_the_results": {"notes": ["Within 1.5 eV of the Fermi level the density of states, per eV and atom and averaged over about 0.1 eV, is highest (6.26) at −0.45 eV. It stays above half of that from −0.58 to −0.23 eV. Unaveraged, it is under 0.002, as in a gap or a very light band, from about −1.13 to −0.63 eV.", "The remaining notes are on the crystal's structure and ground state.", "The magnetic order is undecided, since the lowest states are too close to rank with confidence.", "r²SCAN puts europium's filled 4f states too high, which often closes a gap, and then makes its magnetic order unreliable. In that functional the crystal's electrons nearly fill whole bands, so the real one may well be a semiconductor.", "Spin–orbit coupling takes the ground state's density of states at the Fermi level from 0.07 to 0.20 per eV per atom.", "r²SCAN+rVV10 can choose the wrong magnetic order in a metal."]}, "run_times": {"this_property": ["Our DFT code, r²SCAN+rVV10 single point with density of states, 2 runs (7 atoms, 8×8×8 k-mesh, 14×14×14 k-mesh for the density of states, spin-polarised): 34 to 80 s each on 16 vCPUs.", "Of these, the runs added for the analysis of the shells (methods run: r²SCAN+rVV10) used 9.1 vCPU-minutes.", "Of these, the runs added for the analysis of the Fermi level (methods run: r²SCAN+rVV10) used 21 vCPU-minutes.", "A calculation may also rest on runs that weren't added for it."]}}